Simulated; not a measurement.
{"material": "amorphous SiO₂/largely crystalline HfO₂ with an oxide layer of 75% Ba and 25% Lu", "family": "dipole layers between amorphous silica and largely crystalline hafnia", "design": {"dopant": "Ba", "codopant": "Lu", "share": 25}, "added_cations_1e14_per_cm2": {"Ba": 5.44, "Lu": 1.81}, "method": "Learned potentials made this structure. NEP89 quenched the two films, and PET-MAD relaxed them, and then, with every mass set to 25 u, melted the middle of the stack at 5000 K, held it at 3200 K for 4.5 ps, cooled it to 1400 K in 9 ps and then to 100 K, and relaxed it. r²SCAN at 500 eV (PAW, Γ point, dipole correction) then relaxed it for up to 12 steps, towards 0.12 eV/Å. Atoms tagged 0 stayed where the potentials put them, and those tagged 2 moved as one body. The undoped stacks' and crystalline oxides' values were calculated beforehand in the DFT code, with the same PAW files. A threshold shift is the vacuum step of a blank, which is the same stack with a layer of HfO₂, less this stack's.", "check_against_measurements": "This method missed its check: for six elements, differences between mean shifts were 0.32 V off, where 0.25 was allowed and predicting no change gives 0.44. That supports a large change's direction, and not its size. The other quantities are unchecked. No measured shift was compared for Ba. No measured shift was compared for Lu.", "limits": "There is no silicon channel, gate metal or fixed charge, and the layer was put at the interface by hand. The potentials have no explicit long-range electrostatics. PET-MAD's energies favour large dipoles more than r²SCAN's do, so it probably exaggerates differences between layers. The slab's free faces can set its gap. The melt's height is fixed by an assumed volume for each oxide, which the added thickness mostly repeats.", "note": "This is one small glass. Its step scatters from glass to glass by 0.6 to 1.2 V, depending on the layer, so only the mean of many is a prediction. A state's shares are as the DFT code divides it among the atoms, and another division would give other shares.", "zero_of_the_shifts": "The blank only adds HfO₂ to HfO₂, which should shift nothing, yet its vacuum step lies 0.26 ± 0.05 V from that of the stack with no layer, for an unknown cause. So the zero of these shifts is unsure by about that much, and those from the blank were mostly more negative than the measured ones.", "threshold_shift_of_all_cells_V": {"mean": -1.091, "standard_error": 0.083, "cells": 128, "mean_from_the_stack_with_no_layer": -0.827}, "r2SCAN": {"vacuum_step_hafnia_less_silica_eV": -2.627, "slab_gap_eV": 2.77, "highest_filled_state_shares": {"O": 0.94, "Si": 0.04, "Hf": 0.0, "Ba": 0.01, "Lu": 0.0}, "lowest_empty_state_shares": {"O": 0.39, "Si": 0.0, "Hf": 0.61, "Ba": 0.0, "Lu": 0.0}, "threshold_shift_V": 0.937, "largest_force_left_eV_per_angstrom": 0.092, "dopants": {"Ba": {"effective_coordination_number": 5.75, "oxygen_bond_angstrom": 2.74, "share_of_its_oxygens_on_Si": 0.73, "share_of_its_oxygens_on_Hf": 0.38}, "Lu": {"effective_coordination_number": 5.56, "oxygen_bond_angstrom": 2.231, "share_of_its_oxygens_on_Si": 0.62, "share_of_its_oxygens_on_Hf": 0.62}}, "Si_O_Si_bridges": 40, "oxygens_on_one_Si": 16, "O_O_bonds": 0}, "structure_from_the_learned_potentials": {"cell_angstrom": [10.5, 10.5, 29.0], "elements": "O O O O O O O O O Si O O Si Si O Si Si Si O O O O O O O Si O O O O O Si O O O O O O O O O O Si Si Si O Si O O O Si O O O Si Si O O Si Si Si O Si O Si Si O O Si O Si Si O Hf O O O O O O O Hf Hf O O O Hf Hf O Hf O O O Hf Hf O Hf O O O Hf O O O O O O Hf O O O O Hf O O Hf O Hf Hf O O O O Hf O Hf O O O O O Hf O Hf Hf O Hf Hf O Hf O Hf O O Ba O O Ba O Ba O Lu O Ba O O Ba Lu O Ba O", "tags": "10010001001010111010110111011000110111100011001000000010111011111011000022212112122111212112221111111212121121222111112212211211122222122122212211111111111111111", "positions_angstrom": [[3.12, 2.827, 9.799], [7.977, 2.748, 6.635], [0.426, 9.484, 7.218], [7.274, 2.477, 16.293], [2.584, 2.646, 5.508], [4.185, 0.449, 5.969], [9.515, 9.741, 5.031], [0.071, 7.064, 11.261], [2.039, 4.202, 7.534], [7.746, 1.691, 7.831], [9.77, 3.142, 14.535], [6.371, 1.012, 7.374], [2.923, 1.392, 9.114], [0.568, 9.525, 5.591], [3.975, 9.044, 19.503], [5.346, 5.251, 9.48], [1.251, 5.859, 11.18], [9.56, 9.828, 8.006], [4.164, 9.043, 10.28], [1.297, 8.131, 5.094], [8.379, 5.998, 10.008], [1.586, 8.596, 10.099], [8.597, 4.931, 5.394], [6.542, 10.299, 10.101], [7.488, 2.183, 9.34], [4.193, 2.925, 11.102], [0.085, 3.268, 6.006], [5.442, 8.646, 13.834], [5.89, 6.549, 10.414], [8.351, 9.051, 7.25], [9.152, 0.88, 7.835], [5.559, 10.349, 6.627], [1.573, 5.641, 9.606], [0.585, 4.624, 11.975], [2.138, 6.81, 7.27], [2.181, 0.538, 10.298], [9.641, 9.156, 9.466], [5.465, 1.898, 11.14], [6.1, 0.923, 14.386], [9.245, 4.48, 7.978], [2.243, 1.184, 7.66], [7.773, 6.522, 7.345], [0.059, 8.646, 10.746], [2.654, 9.545, 10.807], [9.147, 3.828, 6.47], [1.614, 5.299, 5.211], [6.532, 4.996, 13.787], [8.038, 7.598, 5.008], [1.598, 0.23, 5.258], [6.657, 4.666, 8.605], [1.607, 3.85, 6.016], [4.051, 5.562, 8.528], [10.165, 6.702, 6.374], [6.602, 9.758, 5.487], [0.115, 1.861, 15.15], [1.216, 6.734, 5.935], [1.664, 2.045, 14.772], [2.88, 9.38, 12.368], [5.16, 9.938, 9.345], [2.69, 1.112, 6.091], [7.35, 6.373, 11.241], [2.604, 6.262, 11.969], [6.914, 1.36, 10.641], [4.4, 0.815, 9.018], [6.089, 2.273, 15.179], [8.066, 5.465, 8.526], [4.889, 4.338, 10.722], [8.05, 1.341, 11.731], [8.619, 6.443, 5.972], [5.19, 9.317, 7.859], [2.451, 5.576, 8.282], [8.099, 9.102, 5.638], [5.557, 4.077, 22.174], [4.087, 7.577, 23.562], [2.791, 2.33, 23.937], [1.573, 5.781, 20.346], [5.234, 9.327, 23.987], [6.891, 5.766, 20.334], [7.659, 5.286, 14.919], [8.086, 4.078, 21.984], [7.26, 5.072, 12.295], [6.673, 5.827, 22.465], [1.422, 2.33, 22.462], [2.075, 2.362, 20.244], [9.312, 6.182, 19.505], [1.453, 7.423, 18.192], [1.424, 9.329, 22.459], [0.377, 5.708, 18.27], [10.485, 2.327, 23.988], [2.905, 0.387, 19.799], [6.576, 7.608, 18.433], [2.792, 9.332, 23.934], [2.79, 5.833, 23.936], [4.087, 0.577, 23.564], [8.194, 4.203, 19.848], [4.702, 3.76, 18.94], [3.009, 4.268, 19.865], [4.851, 9.119, 16.68], [7.09, 4.261, 18.144], [4.652, 0.927, 18.908], [5.596, 9.537, 18.411], [2.837, 7.579, 21.977], [1.613, 9.35, 20.388], [5.232, 5.826, 23.987], [9.709, 3.904, 18.565], [8.041, 5.83, 23.941], [7.142, 2.402, 20.164], [5.933, 2.346, 18.013], [0.307, 4.079, 22.175], [6.807, 9.392, 20.374], [0.308, 7.579, 22.174], [10.485, 9.328, 23.987], [9.338, 7.578, 23.567], [1.759, 0.651, 18.224], [10.158, 5.73, 16.482], [5.604, 5.705, 18.449], [5.256, 5.999, 13.773], [4.831, 7.541, 15.364], [4.086, 4.076, 23.565], [8.087, 0.578, 21.983], [9.117, 9.22, 19.188], [8.043, 2.33, 23.942], [8.088, 7.577, 21.983], [0.666, 2.35, 18.536], [1.788, 4.147, 18.264], [6.674, 2.329, 22.467], [4.951, 5.948, 16.68], [9.832, 1.558, 19.732], [4.002, 6.132, 19.605], [2.836, 0.579, 21.978], [5.559, 0.579, 22.175], [9.339, 0.577, 23.566], [0.308, 0.578, 22.171], [1.422, 5.83, 22.461], [2.565, 7.616, 19.826], [5.233, 2.327, 23.992], [6.675, 9.328, 22.464], [8.222, 0.474, 19.849], [5.561, 7.577, 22.174], [9.337, 4.078, 23.569], [8.042, 9.331, 23.94], [8.028, 7.685, 19.851], [2.834, 4.079, 21.98], [10.484, 5.829, 23.99], [3.632, 0.33, 14.334], [3.115, 7.426, 14.598], [10.065, 0.38, 14.818], [9.74, 6.112, 13.603], [4.85, 2.309, 16.305], [0.188, 9.485, 17.017], [3.373, 2.756, 12.441], [4.17, 7.581, 12.461], [7.818, 7.579, 12.127], [2.919, 4.419, 14.208], [10.324, 9.676, 11.919], [5.903, 3.529, 14.141], [0.086, 1.887, 11.93], [8.806, 3.978, 16.262], [7.059, 0.522, 18.185], [7.89, 9.871, 13.328], [10.312, 2.083, 16.778]]}, "structure_after_r2SCAN": {"cell_angstrom": [10.5, 10.5, 29.0], "elements": "O O O O O O O O O Si O O Si Si O Si Si Si O O O O O O O Si O O O O O Si O O O O O O O O O O Si Si Si O Si O O O Si O O O Si Si O O Si Si Si O Si O Si Si O O Si O Si Si O Hf O O O O O O O Hf Hf O O O Hf Hf O Hf O O O Hf Hf O Hf O O O Hf O O O O O O Hf O O O O Hf O O Hf O Hf Hf O O O O Hf O Hf O O O O O Hf O Hf Hf O Hf Hf O Hf O Hf O O Ba O O Ba O Ba O Lu O Ba O O Ba Lu O Ba O", "tags": "10010001001010111010110111011000110111100011001000000010111011111011000022212112122111212112221111111212121121222111112212211211122222122122212211111111111111111", "positions_angstrom": [[3.205, 2.92, 9.733], [7.977, 2.748, 6.635], [0.426, 9.484, 7.218], [7.161, 2.872, 16.304], [2.584, 2.646, 5.508], [4.185, 0.449, 5.969], [9.515, 9.741, 5.031], [0.093, 7.16, 11.214], [2.039, 4.202, 7.534], [7.746, 1.691, 7.831], [9.563, 3.539, 14.459], [6.371, 1.012, 7.374], [2.949, 1.478, 9.081], [0.568, 9.525, 5.591], [3.812, 9.49, 19.414], [5.357, 5.296, 9.461], [1.309, 6.006, 11.156], [9.56, 9.828, 8.006], [4.138, 9.144, 10.284], [1.297, 8.131, 5.094], [8.387, 6.03, 9.999], [1.554, 8.751, 10.071], [8.597, 4.931, 5.394], [6.537, 10.357, 10.096], [7.482, 2.23, 9.318], [4.231, 3.002, 11.067], [0.085, 3.268, 6.006], [5.363, 8.933, 13.789], [5.89, 6.644, 10.325], [8.351, 9.051, 7.25], [9.152, 0.88, 7.835], [5.559, 10.349, 6.627], [1.552, 5.642, 9.598], [0.716, 4.813, 12.068], [2.138, 6.81, 7.27], [2.177, 0.687, 10.287], [9.601, 9.217, 9.49], [5.476, 1.952, 11.132], [6.079, 1.206, 14.416], [9.245, 4.48, 7.978], [2.243, 1.184, 7.66], [7.773, 6.522, 7.345], [0.043, 8.755, 10.756], [2.618, 9.688, 10.788], [9.147, 3.828, 6.47], [1.614, 5.299, 5.211], [6.464, 5.282, 13.758], [8.038, 7.598, 5.008], [1.598, 0.23, 5.258], [6.657, 4.666, 8.605], [1.607, 3.85, 6.016], [4.051, 5.562, 8.528], [10.165, 6.702, 6.374], [6.602, 9.758, 5.487], [-0.073, 2.259, 15.027], [1.216, 6.734, 5.935], [1.437, 2.339, 14.484], [2.848, 9.555, 12.345], [5.163, 9.986, 9.326], [2.69, 1.112, 6.091], [7.337, 6.513, 11.169], [2.696, 6.472, 11.826], [6.922, 1.417, 10.62], [4.407, 0.86, 8.988], [6.019, 2.578, 15.161], [8.066, 5.465, 8.526], [4.937, 4.418, 10.746], [8.067, 1.43, 11.702], [8.619, 6.443, 5.972], [5.19, 9.317, 7.859], [2.451, 5.576, 8.282], [8.099, 9.102, 5.638], [5.423, 4.546, 22.11], [3.953, 8.047, 23.497], [2.658, 2.8, 23.872], [1.419, 6.243, 20.292], [5.1, 9.796, 23.922], [6.729, 6.235, 20.285], [7.547, 5.655, 14.902], [7.952, 4.548, 21.92], [7.236, 5.279, 12.292], [6.54, 6.296, 22.4], [1.289, 2.8, 22.397], [1.912, 2.824, 20.187], [9.139, 6.628, 19.426], [1.282, 7.882, 18.141], [1.29, 9.798, 22.395], [0.232, 6.154, 18.216], [10.351, 2.796, 23.924], [2.774, 0.839, 19.734], [6.416, 8.053, 18.355], [2.658, 9.801, 23.869], [2.656, 6.302, 23.871], [3.953, 1.046, 23.5], [8.043, 4.683, 19.778], [4.565, 4.204, 18.9], [2.867, 4.737, 19.79], [4.636, 9.465, 16.609], [6.964, 4.719, 18.085], [4.513, 1.36, 18.856], [5.418, 9.95, 18.29], [2.703, 8.048, 21.912], [1.468, 9.815, 20.33], [5.098, 6.296, 23.922], [9.596, 4.326, 18.57], [7.907, 6.299, 23.876], [7.018, 2.852, 20.102], [5.781, 2.771, 17.966], [0.173, 4.549, 22.11], [6.648, 9.836, 20.318], [0.174, 8.049, 22.109], [10.351, 9.798, 23.922], [9.204, 8.048, 23.502], [1.67, 1.109, 18.144], [10.012, 6.147, 16.444], [5.46, 6.144, 18.382], [5.193, 6.283, 13.702], [4.667, 7.856, 15.286], [3.952, 4.546, 23.5], [7.953, 1.048, 21.918], [8.941, 9.645, 19.111], [7.909, 2.8, 23.877], [7.954, 8.047, 21.918], [0.555, 2.793, 18.461], [1.664, 4.612, 18.195], [6.54, 2.798, 22.402], [4.838, 6.285, 16.613], [9.708, 1.88, 19.552], [3.834, 6.59, 19.508], [2.703, 1.048, 21.914], [5.425, 1.048, 22.11], [9.206, 1.047, 23.501], [0.174, 1.048, 22.106], [1.288, 6.3, 22.396], [2.405, 8.078, 19.755], [5.1, 2.797, 23.927], [6.541, 9.798, 22.4], [8.05, 0.906, 19.766], [5.427, 8.047, 22.109], [9.203, 4.547, 23.504], [7.909, 9.8, 23.875], [7.856, 8.136, 19.781], [2.7, 4.548, 21.916], [10.35, 6.298, 23.925], [3.576, 0.679, 14.168], [2.99, 7.64, 14.51], [9.807, 0.775, 14.845], [9.685, 6.335, 13.524], [4.74, 2.639, 16.252], [0.031, 9.975, 16.974], [3.377, 2.838, 12.388], [4.232, 7.82, 12.322], [7.777, 7.77, 12.0], [2.839, 4.695, 13.993], [10.319, 9.743, 11.969], [5.836, 3.819, 14.11], [0.121, 2.092, 11.858], [8.681, 4.38, 16.235], [6.89, 0.931, 18.11], [7.83, 10.055, 13.331], [10.291, 2.587, 16.664]]}, "run_times": ["melt and quench of 2 cells with the learned potential PET-MAD, 64 runs (161 atoms): 1,954 to 5,116 s each on 4 vCPUs (AMD EPYC, Intel Xeon).", "r²SCAN relaxation, 128 runs (161 atoms): 110 to 1,022 s each on 16 vCPUs (AMD EPYC, Intel Xeon).", "HSE06 single point, 4 runs (161 atoms): 421 to 685 s each on 16 vCPUs (AMD EPYC, Intel Xeon)."]}